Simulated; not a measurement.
{"formula": "RuPt", "space_group": "P4/nmm", "property": "relaxed structure and formation energy", "method": {"name": "r²SCAN", "program": "dft", "known_error": "On alloys and other crystals with few anions or none in our tests, it missed measured formation enthalpies by 0.05 eV per atom and volumes by 1.5% on average."}, "notes": ["A learned potential took the relaxation's first steps, and DFT finished it. No distortion of lower symmetry was looked for, except any that an order of spins or orbitals brings, so the crystal may be unstable against one.", "The values with spin–orbit coupling rest on a further run, with no atom moved. All the others leave it out.", "The hull is built from a list of measured and predicted phases of these elements, in the same method. Most of those were relaxed by a learned potential and then loosely by DFT, which in a few left the potential's cell as it was.", "In our tests the cohesive energies of 22 transition metals missed by 0.4 eV per atom on average, and a compound carries its elements' errors in proportion.", "The states at the Fermi level are averaged over about 0.1 eV.", "The formation energy is relative to hcp Ru and fcc Pt."], "values": {"formation_energy_eV_per_atom": -0.037, "energy_above_hull_meV_per_atom": 0, "cohesive_energy_eV_per_atom": 6.03, "band_gap_eV": 0.0, "states_at_fermi_level_per_eV_per_atom": 0.84, "unenhanced_sommerfeld_coefficient_mJ_per_K2_per_mol_of_atoms": 1.97, "density_g_per_cm3": 17.09, "volume_Å3_per_atom": 14.39, "magnetic_order": "none", "formation_energy_with_spin_orbit_eV_per_atom": -0.03, "band_gap_with_spin_orbit_eV": 0.0, "states_at_fermi_level_with_spin_orbit_per_eV_per_atom": 0.89, "dimensions_of_bonding": 3, "is_polar": false, "nearest_neighbours_Å": {"Ru–Ru": 2.59, "Pt–Pt": 2.71}, "neighbours": {"Ru": "8 Ru (4 at 2.59 and 4 at 2.71 Å) and 4 Pt at 2.76 Å [cuboctahedron]", "Pt": "8 Pt (4 at 2.71 and 4 at 2.85 Å) and 4 Ru at 2.76 Å [cuboctahedron]"}, "lowest_mixture_of_other_formulas": [{"formula": "Ru4Pt3", "space_group": "I4/mmm", "share_of_atoms": 0.778, "formation_energy_eV_per_atom": -0.031, "structure_is_from": "Alexandria"}, {"formula": "RuPt3", "space_group": "P4/nmm", "share_of_atoms": 0.222, "formation_energy_eV_per_atom": -0.016, "structure_is_from": "Alexandria"}], "energy_above_that_mixture_meV_per_atom": -10}, "structure": {"origin_choice": 2, "cell": {"a": 2.712, "c": 7.823}, "sites": [["Ru", "2c", 0.25, 0.25, 0.1116], ["Pt", "2c", 0.25, 0.25, 0.6347]], "relaxed_in": "r²SCAN", "before_relaxation": {"source": "a calculated one from the Alexandria database", "space_group": "P4/nmm", "origin_choice": 2, "cell": {"a": 2.735, "c": 7.898}, "sites": [["Ru", "2c", 0.25, 0.25, 0.1114], ["Pt", "2c", 0.25, 0.25, 0.6335]]}}, "notes_on_the_results": {"notes": ["Another structure of this formula, one from the Materials Project in space group P4/mmm, lies 115 meV per atom above the crystal.", "The relaxed crystal is itself among the listed phases, one from Alexandria.", "No lower state came from starting with parallel or opposed spins."]}, "run_times": {"relaxation_and_ground_state": ["The learned potential PET-MAD, first guess at the structure, which DFT may not use (4 atoms): 11 s on 4 vCPUs (AMD EPYC).", "r²SCAN single point, 15 runs: from 4 s (4 atoms, 768 k-points, light settings) to 1.8 min (8 atoms, 384 k-points, spin-polarised, light settings) on 4 vCPUs (AMD EPYC), summing to 8.8 min.", "r²SCAN single point (8 atoms, 384 k-points, spin-polarised, light settings): 18 s on 16 vCPUs (AMD EPYC).", "r²SCAN relaxation (4 atoms, 726 k-points, 4 steps): 11 s on 4 vCPUs (AMD EPYC).", "r²SCAN relaxation (4 atoms, 3,468 k-points, 6 steps): 21 s on 16 vCPUs (AMD EPYC).", "r²SCAN single point with band energies (4 atoms, 768 k-points, bands at 333 k-points): 10 s on 4 vCPUs (AMD EPYC).", "r²SCAN single point with density of states (4 atoms, 2,250 k-points): 15 s on 4 vCPUs (AMD EPYC).", "r²SCAN+SOC single point with density of states (4 atoms, 2,250 k-points): 28 s on 16 vCPUs (AMD EPYC).", "Together these used 56 vCPU-minutes."]}}